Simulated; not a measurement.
{"formula": "MnAlCl6", "space_group": "C2", "property": "effective masses", "method": {"name": "r²SCAN+U+rVV10 without spin–orbit coupling or phonons, as the bare bands' conductivity masses, averaged over each edge's carriers at 300 K", "program": "The DFT code and BoltzTraP2 26.3.1", "known_error": "We have no test on magnets, whose masses depend strongly on the functional and the U."}, "notes": ["The layers lie in the ab plane.", "A carrier's mass is the harmonic mean over directions.", "The distance to the next band is the least at one k-point, among the states within 0.1 eV of the edge.", "A density-of-states mass is that of one band with both spins which would hold as many carriers.", "The moments are held in their order, which a real crystal may have lost at 300 K. Another order, even of nearly the same energy, can halve or double a heavy mass.", "These masses can depend strongly on the U, and with the same U two codes differed by a quarter in one of our tests. Real carriers in such a crystal may hop as small polarons, which are left out.", "Coordinates of k are in the reciprocal axes of the conventional cell.", "The remaining notes are on the crystal's structure and ground state.", "In our tests on five chlorides and bromides, the gap in r²SCAN with a U was up to 1.5 eV too narrow.", "r²SCAN+U+rVV10 can choose the wrong magnetic order, or give one to a crystal that really has none."], "caution": "Some of these results are doubtful; see the notes after them.", "values": {"electron_mass_mₑ": 2.9, "electron_masses_by_direction_mₑ": {"normal to the bc plane": 2.0, "along b": 3.6, "along c": 3.7}, "electron_mass_within_layers_mₑ": 2.7, "electron_density_of_states_mass_mₑ": 2.4, "effective_density_of_conduction_states_at_300_K_per_cm3": 9e+19, "conduction_bottom_at": "near k = (0.33, 0, −0.25)", "distance_to_the_next_conduction_band_of_its_spin_eV": 4.95, "distance_to_the_conduction_bottom_of_the_other_spin_eV": 2.69, "hole_mass_mₑ": 2.8, "hole_masses_by_direction_mₑ": {"at 11° from [101]": 1.5, "along b": 2.5, "at 12° from [10−1]": 39}, "hole_mass_within_layers_mₑ": 3.8, "hole_density_of_states_mass_mₑ": 2.8, "effective_density_of_valence_states_at_300_K_per_cm3": 1.1e+20, "valence_top_at": "zone-boundary point k = (0, 1, 0)", "distance_to_the_next_valence_band_of_its_spin_eV": 0.8, "distance_to_the_valence_top_of_the_other_spin_eV": 0.93}, "structure": {"cell": {"a": 5.914, "b": 10.593, "c": 6.044, "beta": 106.22}, "sites": [["Mn", "2a", 0, 0, 0], ["Al", "2a", 0, 0.6736, 0], ["Cl", "4c", 0.2205, 0.8251, 0.2326], ["Cl", "4c", 0.239, 0.6552, 0.7627], ["Cl", "4c", 0.2531, 0.0117, 0.7756]], "relaxed_in": "r²SCAN+U+rVV10 (U = 1.7 eV on Mn)", "starting_structure": "a calculated one from the Open Quantum Materials Database"}, "ground_state": {"method": "r²SCAN+U+rVV10", "program": "dft", "energy_above_hull_meV_per_atom": 11, "magnetic_order": "ferromagnetic"}, "notes_on_the_results": {"notes": ["The gap of these bands, 0.39 eV, is well under HSE06's, 1.42, but HSE06 can overstate the gaps of such compounds, so either may be the nearer.", "The real crystal may be a metal, without these band edges."]}, "run_times": {"this_property": ["r²SCAN+U+rVV10 single point with band energies, 6 runs (8 atoms, 240 k-points, spin-polarised): from 18 s (bands at 286 k-points) to 81 s (bands at 320 k-points) on 16 vCPUs, summing to 4.0 min.", "BoltzTraP2, band interpolation and Boltzmann transport (8 atoms, 2 bands, 594 irreducible k-points): 9 s on 4 vCPUs (AMD EPYC).", "Together these used 64 vCPU-minutes."]}}